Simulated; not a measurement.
{"formula": "Sc2Mg2Hf", "space_group": "I4/mmm", "property": "electric field gradients and quadrupole couplings", "method": {"name": "r²SCAN", "program": "dft", "known_error": "In our tests on 74 crystals, 83 quadrupole couplings of various elements lay typically 10% from the measured ones, and within 25% four times in five, though small ones can be far off."}, "notes": ["The gradients are for atoms at rest. Vzz is the tensor's principal value of largest size. A coupling is the size of eQVzz/h, for the isotope's tabulated quadrupole moment Q (Stone, IAEA, INDC(NDS)-0833, 2021).", "Spin–orbit coupling is left out, which can move the gradients at and beside Hf. In our tests it moved some heavy elements' by next to nothing, and Bi's in Bi₂Se₃ by over half."], "caution": "Some of these results are doubtful; see the notes after them.", "values": {"sites": {"Sc": {"Vzz_1e21_V_per_m2": -0.13, "asymmetry": 0.0, "Vzz_axis": "along c", "isotope": "45Sc", "quadrupole_coupling_size_MHz": 0.69, "highest_NQR_line_MHz": 0.148}, "Mg": {"Vzz_1e21_V_per_m2": 0.03}, "Hf": {"Vzz_1e21_V_per_m2": 9.11, "asymmetry": 0.0, "isotope": "177Hf", "quadrupole_coupling_size_MHz": 743, "highest_NQR_line_MHz": 159}}}, "structure": {"cell": {"a": 3.239, "c": 22.07}, "sites": [["Sc", "4e", 0, 0, 0.4017], ["Mg", "4e", 0, 0, 0.2027], ["Hf", "2a", 0, 0, 0]], "relaxed_in": "r²SCAN", "starting_structure": "a calculated one from the Alexandria database"}, "ground_state": {"method": "r²SCAN", "program": "dft", "energy_above_hull_meV_per_atom": 0, "magnetic_order": "none"}, "notes_on_the_results": {"notes": ["At Sc, a coarser mesh of k-points changes the gradient by 11%.", "At Mg and Hf, a coarser mesh of k-points may change the gradient by up to a quarter, or by 0.04 × 10²¹ V/m² where it is small.", "At Mg the asymmetry comes out as 0.00, and 25Mg's coupling and highest NQR line as 0.126 and 0.038 MHz. Only Vzz is given as a value, and it shows only that the gradient is near zero, since in a metal so small a one may be mostly the k-mesh's noise."]}, "run_times": {"this_property": ["r²SCAN single point with electric field gradients (5 atoms, 3,888 k-points): 13 s on 16 vCPUs (AMD EPYC).", "r²SCAN single point with electric field gradients (5 atoms, 1,600 k-points): 16 s on 4 vCPUs (AMD EPYC).", "Together these used 4.5 vCPU-minutes."]}}